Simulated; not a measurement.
{"formula": "Ba2SrIn", "space_group": "P4mm", "property": "plasma frequency and Fermi velocity", "method": {"name": "r²SCAN", "program": "The DFT code and BoltzTraP2 26.3.1", "known_error": "In our tests on 28 metals, its plasma frequencies missed the measured ones by 13% in the median and were mostly too high, most of all in the magnets Fe and FeSn, at 1.7 and 2.6 times the measured."}, "notes": ["BoltzTraP2 interpolated the bands from 156 irreducible k-points. The sums over the Fermi surface are at 300 K, without spin–orbit coupling. The plasma frequency is Drude's, unscreened. All electrons are taken to have one mean free path λ, which isn't calculated. Correlations that make electrons heavier are left out.", "These are the figures of the magnetic order that is given, and can change much with that order."], "caution": "The crystal's structure or ground state is in some doubt; see the notes after the results.", "values": {"plasma_frequency_eV": 2.29, "rms_fermi_velocity_1e5_m_per_s": 5.34, "resistivity_times_mean_free_path_1e-16_ohm_m2": 52.3, "lowest_plasma_frequency_eV": 0.27, "highest_plasma_frequency_eV": 2.8, "resistivity_times_mean_free_path_along_best_axis_1e-16_ohm_m2": 35.0, "resistivity_times_mean_free_path_along_worst_axis_1e-16_ohm_m2": null}, "structure": {"cell": {"a": 4.172, "c": 11.472}, "sites": [["Ba", "1a", 0, 0, 0], ["Ba", "1b", 0.5, 0.5, 0.3355], ["Sr", "1a", 0, 0, 0.6457], ["In", "1b", 0.5, 0.5, 0.8088]], "relaxed_in": "r²SCAN", "starting_structure": "a calculated one from the Alexandria database"}, "ground_state": {"method": "r²SCAN", "program": "dft", "energy_above_hull_meV_per_atom": 49, "magnetic_order": "antiferromagnetic"}, "notes_on_the_results": {"notes": ["The plasma frequency is 2.80 eV in the ab plane and 0.27 along c, with a root mean square of 2.29. On their own k-mesh, these sums have 0.35 states per eV and atom at the Fermi level.", "The resistivity times λ is 35.0 × 10⁻¹⁶ Ω m² in the ab plane and 3400 along c, with a harmonic mean of 52.3. A product of over 999 isn't given as a value, since it is only rough, and the k-mesh's noise can make it far too low.", "The remaining notes are on the crystal's structure and ground state.", "Only some starts reach its moments, and DFT often gives such a metal moments that the real one lacks, so this one's may not be real.", "Against the structure on which the magnetic orders were first compared, the lowest one's relaxation strains the crystal by up to 2.8%."]}, "run_times": {"this_property": ["r²SCAN single point with band energies, 5 runs (8 atoms, 288 k-points, spin-polarised): from 21 s (bands at 63 k-points) to 69 s (bands at 156 k-points) on 16 vCPUs, summing to 3.8 min.", "BoltzTraP2, band interpolation and Boltzmann transport, 3 runs (8 atoms): from 4 s (14 bands, 36 irreducible k-points) to 5 s (14 bands, 156 irreducible k-points) on 4 vCPUs (Intel Xeon), summing to 13 s.", "Together these used 61 vCPU-minutes."]}}